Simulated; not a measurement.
{"material": "amorphous Tb₀.₉Hf₀.₁O₁.₅₅ on Ga₂AsP", "family": "amorphous insulators on silicon, germanium and other cubic channels", "design": {"channel": "Ga2AsP", "host": "Tb", "guest": "Hf", "share": 0.1, "nitrogen": 0}, "what": "one periodic stack of amorphous Tb₀.₉Hf₀.₁O₁.₅₅ and Ga₂AsP(001), with two interfaces", "formula": "Ga48Hf5Tb42As20O85P20", "method": "A stack is periodic, with two abrupt interfaces on Ga₂AsP(001), and has no native oxide, interlayer, hydrogen or fixed charge. Both of the channel's faces end in Ga. The insulator has just enough extra anions to take the electrons of the faces' cut bonds. The channel is an unstrained, ordered cell of eight atoms, and not a random alloy. The insulator was melted and quenched between the faces by the learned potential PET-MAD, with every mass set to 25 u, under restraints that keep the channel whole, its back bonds free of anions, the anions apart and the film unpolarised. Then r²SCAN relaxed it for up to about eight steps at one k-point, with the channel's inner planes held, and lined up the two sides by the potentials at their atoms. The insulator's edges are medians over 6 cells of the glass alone, which PET-MAD quenched and r²SCAN relaxed. They are from PBE0 with 1/ε∞ of exact exchange, in one snapshot of PET-MAD's zero-point and 300 K vibrations. The channel's edges are HSE06's at r²SCAN's lattice, with the valence edge raised as spin–orbit coupling raises r²SCAN's. The code is our DFT code, but for the channel's lattice and spin–orbit shift and the glass's ε∞, which are VASP's.", "check_against_measurements": {"summary": "This method failed its check, against internal photoemission from one group on 12 channels and photoemission from seven groups on silicon. Between channels, a change in the insulator's conduction edge over the channel's valence edge was 0.68 eV off (root mean square), where 0.5 was allowed and predicting no change gives 0.70. A change of insulator was 0.69 eV off for electrons, against 0.64, and 0.87 for holes, against 0.92. Without silica, both were about twice as far off as predicting no change. Against internal photoemission, the conduction edges of insulators other than silica lay 0.5 eV too low on silicon, on average, and 0.5 eV too high on germanium. Barriers for holes were 0.7 eV too high on average, and Al₂O₃'s and HfO₂'s on silicon 0.9 to 2.3 eV too high. Nine of the alloy channels weren't compared, SiGe among them. The channel's gap, which the barrier for electrons subtracts, is unchecked, as are the density, the permittivity and the bonds.", "properties": {}}, "known_limit": "Where our DFT code holds a lanthanide's 4f shell in the core, it uses pslibrary's PAW files with an added f projector. That projector was set by agreement with VASP, so a repeat in VASP isn't wholly independent.", "caveats": ["The potential feels no long-range field, and it sets where the ions near the interface end up, and so the interface's dipole. Melting eight pairs again in r²SCAN moved their mean barriers by up to 0.7 eV, and the standard errors leave that out.", "A stack has a gap if r²SCAN gives it over 0.3 eV at its one k-point. The others are averaged in, and the mean is unsound if they are the majority.", "The learned potential treated Tb as Y. DFT has Tb with its 4f shell in the core, so the edges leave out any 4f levels.", "By our own rule, a cell is partly crystallised if its cations' strongest Bragg peak is over half a perfect crystal's. Glassy ones have 0.15 to 0.4 of it, and some lie between.", "The hybrid's gaps of these glasses can miss those of real films by about 2 eV either way. Silica's is 9.9 eV against a measured 8.9 (Afanas'ev and Stesmans, 2000)."], "this_stack": {"electron_barrier_ev": 1.234, "hole_barrier_ev": 2.658, "r2scan_gap_at_one_k_point_ev": 2.042}, "mean_of_all_stacks": {"electron_barrier_ev": 1.497, "hole_barrier_ev": 2.395, "percent_with_a_gap": 100.0}, "partly_crystallised": false, "strongest_bragg_peak_of_the_cations": 0.278, "mean_atom_of_the_channel_faces": {"bonds_to_insulator_anions": 2.062, "bonds_to_insulator_cations": 0.062, "bonds_along_the_face": 0.0, "share_with_under_four_bonds": 0.062}, "largest_force_left_ev_angstrom": 0.136, "quench_ps": 13.8, "structure_from_learned_potential": {"lattice_angstrom": [[11.115, 0.0, 0.0], [0.0, 11.115, 0.0], [0.0, 0.0, 31.195]], "sites_fractional": [["Ga", 0.0499, 0.0262, 0.4446], ["Ga", 0.2456, 0.2529, 0.4415], ["Ga", 0.9997, 0.4909, 0.4407], ["Ga", 0.2932, 0.7589, 0.464], ["Ga", 0.4883, 0.9971, 0.4427], ["Ga", 0.7785, 0.273, 0.442], ["Ga", 0.5429, 0.5028, 0.4529], ["Ga", 0.7445, 0.7509, 0.4497], ["P", 0.13, 0.3806, 0.3982], ["As", 0.3723, 0.1266, 0.3978], ["P", 0.1442, 0.8679, 0.408], ["As", 0.3869, 0.6198, 0.411], ["P", 0.6308, 0.3722, 0.4017], ["As", 0.8898, 0.1249, 0.4009], ["P", 0.63, 0.8794, 0.4044], ["As", 0.8787, 0.6351, 0.4007], ["Ga", 0.0073, 0.2532, 0.3548], ["Ga", 0.2452, 0.9959, 0.3566], ["Ga", 0.0123, 0.7572, 0.3583], ["Ga", 0.2539, 0.5085, 0.358], ["Ga", 0.5061, 0.2507, 0.3562], ["Ga", 0.7501, 0.0028, 0.3576], ["Ga", 0.5059, 0.7484, 0.3598], ["Ga", 0.7495, 0.5053, 0.3567], ["P", 0.125, 0.125, 0.3118], ["As", 0.375, 0.375, 0.3118], ["P", 0.125, 0.625, 0.3118], ["As", 0.375, 0.875, 0.3118], ["P", 0.625, 0.125, 0.3118], ["As", 0.875, 0.375, 0.3118], ["P", 0.625, 0.625, 0.3118], ["As", 0.875, 0.875, 0.3118], ["Ga", 0.0044, 0.0, 0.2672], ["Ga", 0.2456, 0.25, 0.2672], ["Ga", 0.0044, 0.5, 0.2672], ["Ga", 0.2456, 0.75, 0.2672], ["Ga", 0.5044, 0.0, 0.2672], ["Ga", 0.7456, 0.25, 0.2672], ["Ga", 0.5044, 0.5, 0.2672], ["Ga", 0.7456, 0.75, 0.2672], ["P", 0.125, 0.375, 0.2227], ["As", 0.375, 0.125, 0.2227], ["P", 0.125, 0.875, 0.2227], ["As", 0.375, 0.625, 0.2227], ["P", 0.625, 0.375, 0.2227], ["As", 0.875, 0.125, 0.2227], ["P", 0.625, 0.875, 0.2227], ["As", 0.875, 0.625, 0.2227], ["Ga", 0.0044, 0.25, 0.1782], ["Ga", 0.2456, 0.0, 0.1782], ["Ga", 0.0044, 0.75, 0.1782], ["Ga", 0.2456, 0.5, 0.1782], ["Ga", 0.5044, 0.25, 0.1782], ["Ga", 0.7456, 0.0, 0.1782], ["Ga", 0.5044, 0.75, 0.1782], ["Ga", 0.7456, 0.5, 0.1782], ["P", 0.125, 0.125, 0.1336], ["As", 0.375, 0.375, 0.1336], ["P", 0.125, 0.625, 0.1336], ["As", 0.375, 0.875, 0.1336], ["P", 0.625, 0.125, 0.1336], ["As", 0.875, 0.375, 0.1336], ["P", 0.625, 0.625, 0.1336], ["As", 0.875, 0.875, 0.1336], ["Ga", 0.0043, 0.0028, 0.087], ["Ga", 0.2531, 0.2394, 0.0897], ["Ga", 0.9983, 0.5075, 0.0892], ["Ga", 0.2318, 0.7572, 0.0872], ["Ga", 0.5041, 0.0033, 0.0878], ["Ga", 0.7481, 0.2486, 0.0879], ["Ga", 0.4999, 0.5034, 0.0895], ["Ga", 0.7486, 0.7519, 0.0865], ["P", 0.1317, 0.3739, 0.0511], ["As", 0.3746, 0.1149, 0.0377], ["P", 0.1316, 0.8926, 0.0393], ["As", 0.355, 0.6178, 0.0459], ["P", 0.6241, 0.3842, 0.0439], ["As", 0.8623, 0.1131, 0.0401], ["P", 0.6213, 0.8811, 0.0421], ["As", 0.8876, 0.6391, 0.038], ["Ga", 0.0008, 0.2584, 0.0141], ["Ga", 0.3124, 0.9857, 0.974], ["Ga", 0.9888, 0.8082, 0.9922], ["Ga", 0.2457, 0.4691, 0.9995], ["Ga", 0.4886, 0.264, 0.9993], ["Ga", 0.7191, 0.9531, 0.9779], ["Ga", 0.4845, 0.7516, 0.0082], ["Ga", 0.7189, 0.5489, 0.0025], ["O", 0.937, 0.0983, 0.5788], ["Tb", 0.8598, 0.2921, 0.8172], ["Tb", 0.2647, 0.284, 0.5427], ["O", 0.3454, 0.3894, 0.8059], ["O", 0.9901, 0.95, 0.734], ["O", 0.8716, 0.2649, 0.6491], ["O", 0.1122, 0.5553, 0.6346], ["Tb", 0.2886, 0.1701, 0.9001], ["O", 0.0172, 0.5648, 0.4936], ["O", 0.0737, 0.8374, 0.826], ["O", 0.0802, 0.1246, 0.6756], ["O", 0.9035, 0.6084, 0.8834], ["O", 0.2157, 0.351, 0.8837], ["O", 0.2769, 0.6898, 0.5189], ["O", 0.8444, 0.8491, 0.9681], ["O", 0.5464, 0.1684, 0.7576], ["Tb", 0.0382, 0.4335, 0.9053], ["Tb", 0.0059, 0.6163, 0.8228], ["O", 0.1696, 0.6329, 0.7734], ["Hf", 0.2269, 0.2113, 0.7071], ["O", 0.9578, 0.7448, 0.6875], ["Tb", 0.5592, 0.6434, 0.6773], ["Tb", 0.6209, 0.9969, 0.7084], ["O", 0.1837, 0.0399, 0.9404], ["O", 0.7342, 0.9463, 0.7615], ["O", 0.5351, 0.4344, 0.8739], ["O", 0.8837, 0.3889, 0.4664], ["Hf", 0.2445, 0.762, 0.8184], ["O", 0.6376, 0.8934, 0.9282], ["Tb", 0.8204, 0.5513, 0.5095], ["O", 0.5428, 0.0785, 0.4895], ["O", 0.5887, 0.1616, 0.6658], ["O", 0.5237, 0.7746, 0.5527], ["O", 0.4189, 0.1778, 0.5607], ["Tb", 0.5995, 0.7683, 0.7991], ["Tb", 0.8606, 0.7955, 0.7479], ["O", 0.3689, 0.3752, 0.9764], ["O", 0.3314, 0.9502, 0.593], ["Tb", 0.1029, 0.0209, 0.7836], ["O", 0.7394, 0.4513, 0.8083], ["O", 0.0638, 0.746, 0.5767], ["O", 0.5434, 0.4522, 0.511], ["Tb", 0.5179, 0.4772, 0.9443], ["O", 0.8475, 0.3452, 0.8863], ["O", 0.1897, 0.8401, 0.664], ["O", 0.7861, 0.3073, 0.7436], ["Tb", 0.7288, 0.5143, 0.874], ["O", 0.0545, 0.8011, 0.9361], ["O", 0.9792, 0.3136, 0.9602], ["Tb", 0.2226, 0.7032, 0.9308], ["O", 0.663, 0.6129, 0.4672], ["O", 0.6983, 0.1675, 0.8407], ["O", 0.575, 0.9373, 0.8417], ["O", 0.0241, 0.4116, 0.8286], ["Tb", 0.3438, 0.5056, 0.8621], ["O", 0.0723, 0.2243, 0.752], ["Hf", 0.7756, 0.0031, 0.8221], ["O", 0.3834, 0.8947, 0.4743], ["O", 0.1958, 0.4219, 0.7113], ["Tb", 0.3427, 0.8593, 0.7092], ["O", 0.4223, 0.0495, 0.9333], ["Tb", 0.95, 0.1942, 0.5142], ["Tb", 0.6449, 0.8238, 0.6034], ["Tb", 0.345, 0.5209, 0.7534], ["O", 0.7235, 0.4772, 0.9477], ["O", 0.3906, 0.3216, 0.6914], ["O", 0.5689, 0.271, 0.9466], ["Tb", 0.7648, 0.4246, 0.6272], ["Tb", 0.9382, 0.8715, 0.5435], ["O", 0.1554, 0.1082, 0.8491], ["Tb", 0.8044, 0.7925, 0.8971], ["O", 0.5875, 0.6404, 0.9817], ["O", 0.0672, 0.3194, 0.5529], ["O", 0.9692, 0.0009, 0.4948], ["O", 0.8741, 0.5076, 0.6845], ["Tb", 0.4568, 0.9602, 0.5381], ["O", 0.5456, 0.4317, 0.7564], ["Tb", 0.4105, 0.1121, 0.627], ["Tb", 0.0103, 0.9279, 0.6665], ["Tb", 0.7504, 0.1216, 0.6153], ["O", 0.8885, 0.5233, 0.5751], ["O", 0.7027, 0.6374, 0.6255], ["O", 0.7356, 0.0974, 0.95], ["Tb", 0.285, 0.4598, 0.6419], ["O", 0.8223, 0.7575, 0.5036], ["O", 0.2698, 0.9008, 0.7768], ["Tb", 0.9069, 0.6679, 0.626], ["O", 0.6827, 0.2909, 0.5846], ["Hf", 0.5553, 0.2965, 0.7102], ["O", 0.333, 0.0632, 0.69], ["O", 0.6012, 0.0127, 0.5878], ["Hf", 0.7579, 0.4922, 0.7399], ["O", 0.9068, 0.104, 0.7972], ["O", 0.8766, 0.9667, 0.8756], ["O", 0.282, 0.4641, 0.5678], ["Tb", 0.5869, 0.089, 0.9008], ["O", 0.3359, 0.3248, 0.4821], ["O", 0.6364, 0.6933, 0.8712], ["Tb", 0.0748, 0.9511, 0.8891], ["O", 0.2754, 0.1525, 0.7673], ["O", 0.4003, 0.622, 0.6183], ["O", 0.8075, 0.0244, 0.6765], ["Tb", 0.252, 0.7767, 0.6043], ["Tb", 0.0407, 0.2315, 0.6171], ["O", 0.128, 0.1622, 0.4717], ["O", 0.6392, 0.4459, 0.6823], ["Tb", 0.1778, 0.289, 0.8118], ["Tb", 0.4353, 0.5962, 0.5476], ["O", 0.8456, 0.8511, 0.6049], ["Tb", 0.4269, 0.042, 0.7951], ["O", 0.548, 0.845, 0.6665], ["O", 0.2916, 0.839, 0.8758], ["O", 0.4989, 0.896, 0.7538], ["Tb", 0.9055, 0.1648, 0.7172], ["O", 0.9096, 0.594, 0.7617], ["O", 0.3834, 0.6584, 0.7074], ["O", 0.4373, 0.1689, 0.8518], ["O", 0.2424, 0.259, 0.6278], ["O", 0.4038, 0.6612, 0.8122], ["Tb", 0.0532, 0.5668, 0.7091], ["Tb", 0.7835, 0.2825, 0.9478], ["Tb", 0.4867, 0.8021, 0.9002], ["O", 0.1771, 0.6207, 0.8644], ["O", 0.6798, 0.6684, 0.7384], ["O", 0.4015, 0.6189, 0.9165], ["O", 0.7579, 0.2177, 0.4975], ["O", 0.1556, 0.5312, 0.9553], ["Tb", 0.5775, 0.2517, 0.525], ["Tb", 0.5475, 0.3148, 0.8157], ["O", 0.3736, 0.825, 0.9675], ["Tb", 0.0983, 0.5434, 0.5557], ["O", 0.8014, 0.8015, 0.8186]]}, "structure_after_r2scan": {"lattice_angstrom": [[11.115, 0.0, 0.0], [0.0, 11.115, 0.0], [0.0, 0.0, 31.195]], "sites_fractional": [["Ga", 0.0565, 0.0183, 0.4489], ["Ga", 0.2508, 0.2487, 0.4436], ["Ga", 0.99, 0.5035, 0.4431], ["Ga", 0.2908, 0.7574, 0.4601], ["Ga", 0.4843, 0.993, 0.4415], ["Ga", 0.7772, 0.2735, 0.4422], ["Ga", 0.5351, 0.4961, 0.4485], ["Ga", 0.7368, 0.744, 0.4473], ["P", 0.1283, 0.3832, 0.4031], ["As", 0.3706, 0.1257, 0.397], ["P", 0.145, 0.8666, 0.4072], ["As", 0.3841, 0.6179, 0.4084], ["P", 0.6302, 0.366, 0.3995], ["As", 0.8933, 0.1212, 0.4044], ["P", 0.6274, 0.8786, 0.4031], ["As", 0.8785, 0.6403, 0.3987], ["Ga", 0.0083, 0.2535, 0.3574], ["Ga", 0.2436, 0.996, 0.3561], ["Ga", 0.0139, 0.7586, 0.3573], ["Ga", 0.2497, 0.5048, 0.3585], ["Ga", 0.5045, 0.2483, 0.3552], ["Ga", 0.7515, 0.0034, 0.3584], ["Ga", 0.506, 0.7475, 0.3589], ["Ga", 0.749, 0.5049, 0.3569], ["P", 0.125, 0.125, 0.3118], ["As", 0.375, 0.375, 0.3118], ["P", 0.125, 0.625, 0.3118], ["As", 0.375, 0.875, 0.3118], ["P", 0.625, 0.125, 0.3118], ["As", 0.875, 0.375, 0.3118], ["P", 0.625, 0.625, 0.3118], ["As", 0.875, 0.875, 0.3118], ["Ga", 0.0044, 0.0, 0.2672], ["Ga", 0.2456, 0.25, 0.2672], ["Ga", 0.0044, 0.5, 0.2672], ["Ga", 0.2456, 0.75, 0.2672], ["Ga", 0.5044, 0.0, 0.2672], ["Ga", 0.7456, 0.25, 0.2672], ["Ga", 0.5044, 0.5, 0.2672], ["Ga", 0.7456, 0.75, 0.2672], ["P", 0.125, 0.375, 0.2227], ["As", 0.375, 0.125, 0.2227], ["P", 0.125, 0.875, 0.2227], ["As", 0.375, 0.625, 0.2227], ["P", 0.625, 0.375, 0.2227], ["As", 0.875, 0.125, 0.2227], ["P", 0.625, 0.875, 0.2227], ["As", 0.875, 0.625, 0.2227], ["Ga", 0.0044, 0.25, 0.1782], ["Ga", 0.2456, 0.0, 0.1782], ["Ga", 0.0044, 0.75, 0.1782], ["Ga", 0.2456, 0.5, 0.1782], ["Ga", 0.5044, 0.25, 0.1782], ["Ga", 0.7456, 0.0, 0.1782], ["Ga", 0.5044, 0.75, 0.1782], ["Ga", 0.7456, 0.5, 0.1782], ["P", 0.125, 0.125, 0.1336], ["As", 0.375, 0.375, 0.1336], ["P", 0.125, 0.625, 0.1336], ["As", 0.375, 0.875, 0.1336], ["P", 0.625, 0.125, 0.1336], ["As", 0.875, 0.375, 0.1336], ["P", 0.625, 0.625, 0.1336], ["As", 0.875, 0.875, 0.1336], ["Ga", 0.0041, 0.0034, 0.0867], ["Ga", 0.2519, 0.2395, 0.0898], ["Ga", 0.9977, 0.5068, 0.0893], ["Ga", 0.2313, 0.7564, 0.087], ["Ga", 0.5019, 0.0043, 0.0883], ["Ga", 0.747, 0.2486, 0.0875], ["Ga", 0.4989, 0.503, 0.0894], ["Ga", 0.746, 0.7516, 0.0867], ["P", 0.1259, 0.3706, 0.0512], ["As", 0.3682, 0.1119, 0.0385], ["P", 0.1268, 0.8876, 0.0381], ["As", 0.3504, 0.6131, 0.0458], ["P", 0.6193, 0.3813, 0.0435], ["As", 0.8585, 0.1098, 0.0403], ["P", 0.6143, 0.8774, 0.0431], ["As", 0.881, 0.6343, 0.038], ["Ga", 0.9942, 0.2564, 0.0134], ["Ga", 0.2967, 0.9798, 0.9759], ["Ga", 0.9749, 0.8003, 0.993], ["Ga", 0.2376, 0.4655, 0.9993], ["Ga", 0.4799, 0.2607, 0.9997], ["Ga", 0.7063, 0.9489, 0.9788], ["Ga", 0.4773, 0.7489, 0.0079], ["Ga", 0.7107, 0.5453, 0.0018], ["O", 0.9168, 0.1135, 0.5826], ["Tb", 0.841, 0.2818, 0.8151], ["Tb", 0.247, 0.2557, 0.5417], ["O", 0.326, 0.3819, 0.8073], ["O", 0.9777, 0.9363, 0.7307], ["O", 0.8404, 0.256, 0.6522], ["O", 0.0779, 0.4868, 0.6339], ["Tb", 0.2692, 0.1626, 0.9007], ["O", 0.9872, 0.5851, 0.4963], ["O", 0.0539, 0.8318, 0.8282], ["O", 0.0579, 0.1275, 0.6747], ["O", 0.8854, 0.5991, 0.8852], ["O", 0.1953, 0.3451, 0.8841], ["O", 0.2689, 0.6815, 0.5127], ["O", 0.8295, 0.8428, 0.9696], ["O", 0.5204, 0.1574, 0.7571], ["Tb", 0.0199, 0.4369, 0.9045], ["Tb", 0.9743, 0.623, 0.8225], ["O", 0.147, 0.6281, 0.7732], ["Hf", 0.2029, 0.1981, 0.7102], ["O", 0.955, 0.7244, 0.6862], ["Tb", 0.5362, 0.6334, 0.6717], ["Tb", 0.601, 0.9733, 0.7043], ["O", 0.1667, 0.0309, 0.9417], ["O", 0.7076, 0.9232, 0.7619], ["O", 0.5162, 0.4257, 0.8745], ["O", 0.8739, 0.3976, 0.4642], ["Hf", 0.2226, 0.7516, 0.8208], ["O", 0.6214, 0.8888, 0.9293], ["Tb", 0.7823, 0.5272, 0.5096], ["O", 0.5395, 0.0731, 0.4878], ["O", 0.5686, 0.1415, 0.6652], ["O", 0.4945, 0.7597, 0.5567], ["O", 0.4109, 0.1604, 0.5604], ["Tb", 0.5846, 0.7558, 0.7966], ["Tb", 0.8412, 0.7812, 0.7435], ["O", 0.3586, 0.3685, 0.9764], ["O", 0.3156, 0.9475, 0.5912], ["Tb", 0.0769, 0.0113, 0.7849], ["O", 0.7124, 0.4374, 0.8067], ["O", 0.0696, 0.7039, 0.5791], ["O", 0.553, 0.4584, 0.5085], ["Tb", 0.5054, 0.4749, 0.9449], ["O", 0.8284, 0.3343, 0.885], ["O", 0.1747, 0.8276, 0.6584], ["O", 0.7553, 0.2931, 0.7418], ["Tb", 0.7099, 0.504, 0.8725], ["O", 0.0338, 0.7923, 0.9361], ["O", 0.9666, 0.3168, 0.9607], ["Tb", 0.2095, 0.7026, 0.933], ["O", 0.6599, 0.6012, 0.4566], ["O", 0.6788, 0.1561, 0.8392], ["O", 0.5604, 0.9253, 0.8398], ["O", 0.0015, 0.4093, 0.8282], ["Tb", 0.3229, 0.4966, 0.8644], ["O", 0.0443, 0.2159, 0.754], ["Hf", 0.7503, 0.9914, 0.8216], ["O", 0.3802, 0.8914, 0.4726], ["O", 0.1875, 0.402, 0.7141], ["Tb", 0.3037, 0.8449, 0.7123], ["O", 0.4055, 0.0458, 0.9349], ["Tb", 0.9351, 0.1716, 0.5168], ["Tb", 0.6519, 0.8063, 0.5957], ["Tb", 0.3265, 0.5178, 0.7548], ["O", 0.7118, 0.4734, 0.947], ["O", 0.371, 0.2873, 0.6841], ["O", 0.5583, 0.2649, 0.9466], ["Tb", 0.7366, 0.4133, 0.6257], ["Tb", 0.9495, 0.8072, 0.5338], ["O", 0.1293, 0.1036, 0.8508], ["Tb", 0.7868, 0.7812, 0.9001], ["O", 0.5822, 0.6405, 0.981], ["O", 0.0505, 0.3071, 0.5493], ["O", 0.981, 0.9757, 0.4995], ["O", 0.8502, 0.4932, 0.6844], ["Tb", 0.451, 0.956, 0.5384], ["O", 0.5143, 0.4164, 0.7539], ["Tb", 0.3803, 0.1103, 0.6289], ["Tb", 0.9946, 0.9163, 0.6612], ["Tb", 0.7314, 0.1145, 0.6137], ["O", 0.8698, 0.497, 0.574], ["O", 0.6935, 0.6207, 0.6226], ["O", 0.7248, 0.0912, 0.9504], ["Tb", 0.2703, 0.435, 0.6394], ["O", 0.7852, 0.7403, 0.5057], ["O", 0.2469, 0.892, 0.7792], ["Tb", 0.9019, 0.6413, 0.6254], ["O", 0.6516, 0.2818, 0.5841], ["Hf", 0.5346, 0.2797, 0.7086], ["O", 0.3008, 0.0458, 0.6919], ["O", 0.6096, 0.992, 0.58], ["Hf", 0.7335, 0.4796, 0.7375], ["O", 0.88, 0.0881, 0.7944], ["O", 0.8511, 0.9535, 0.8741], ["O", 0.2675, 0.4447, 0.5643], ["Tb", 0.5714, 0.086, 0.9025], ["O", 0.3508, 0.3081, 0.4852], ["O", 0.6212, 0.6866, 0.871], ["Tb", 0.052, 0.9456, 0.8903], ["O", 0.2489, 0.1412, 0.7694], ["O", 0.3845, 0.5972, 0.6172], ["O", 0.7905, 0.0002, 0.6744], ["Tb", 0.2566, 0.766, 0.6008], ["Tb", 0.0161, 0.2528, 0.619], ["O", 0.1367, 0.1528, 0.4757], ["O", 0.6119, 0.4342, 0.681], ["Tb", 0.1555, 0.2846, 0.8131], ["Tb", 0.4163, 0.5791, 0.5438], ["O", 0.8621, 0.8248, 0.5981], ["Tb", 0.4073, 0.029, 0.7945], ["O", 0.5515, 0.8286, 0.6589], ["O", 0.2735, 0.8337, 0.8766], ["O", 0.4748, 0.8803, 0.7507], ["Tb", 0.8818, 0.1499, 0.7155], ["O", 0.8871, 0.5761, 0.7605], ["O", 0.3625, 0.6511, 0.7057], ["O", 0.4171, 0.157, 0.8519], ["O", 0.2243, 0.2423, 0.6189], ["O", 0.3823, 0.6536, 0.8126], ["Tb", 0.0313, 0.5412, 0.7111], ["Tb", 0.7723, 0.2779, 0.9481], ["Tb", 0.4712, 0.7978, 0.8992], ["O", 0.1556, 0.6155, 0.8656], ["O", 0.6585, 0.6552, 0.7355], ["O", 0.388, 0.6155, 0.9169], ["O", 0.7498, 0.2289, 0.4985], ["O", 0.1478, 0.5265, 0.9551], ["Tb", 0.5564, 0.2483, 0.5211], ["Tb", 0.5249, 0.3056, 0.8147], ["O", 0.363, 0.8202, 0.9682], ["Tb", 0.0773, 0.5127, 0.5539], ["O", 0.7975, 0.7715, 0.8151]]}, "definitions": "The barrier for holes is the channel's valence edge less the insulator's, and that for electrons is the insulator's conduction edge less the channel's. By our own rule, the glass's valence edge passes over one filled level for every 20 anions, which in oxides usually puts it 0.2 to 0.7 eV under the highest, and with nitrogen can put it further. Its conduction edge passes over up to as many empty levels that are spread over fewer than ten atoms.", "run_times": ["r²SCAN and HSE06 on the channel's crystal in our DFT code (8 atoms): 49 s on 16 vCPUs (AMD EPYC).", "melt, quench and vibrations of the glass with PET-MAD, 6 runs (97 atoms): 772 to 885 s each on 4 vCPUs (Intel Xeon).", "r²SCAN relaxation of the glass in our DFT code, 6 runs (97 atoms): 144 to 736 s each on 16 vCPUs (AMD EPYC, Intel Xeon).", "levels of the glass in our DFT code, once with HSE06 and twice with dielectric-dependent PBE0, 6 runs (97 atoms): 218 to 543 s each on 16 vCPUs (AMD EPYC, Intel Xeon).", "melt and quench of the insulator on the channel with PET-MAD, 10 runs (220 atoms): 652 to 1,135 s each on 16 vCPUs (AMD EPYC, Intel Xeon).", "r²SCAN relaxation of the stack in our DFT code, 10 runs (220 atoms): 231 to 627 s each on 16 vCPUs (AMD EPYC, Intel Xeon)."]}